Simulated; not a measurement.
{"material": "amorphous SiO₂/largely crystalline HfO₂ with an oxide layer of 50% Al and 50% Ca, at 3.6×10¹⁴ cations/cm²", "family": "thinner and thicker dipole layers between amorphous silica and largely crystalline hafnia", "design": {"dopant": "Al", "codopant": "Ca", "share": 50, "cations": 4}, "added_cations_1e14_per_cm2": {"Al": 1.81, "Ca": 1.81}, "method": "Learned potentials made this structure. NEP89 quenched the two films, and PET-MAD relaxed them, and then, with every mass set to 25 u, melted the middle of the stack at 5000 K, held it at 3200 K for 4.5 ps, cooled it to 1400 K in 9 ps and then to 100 K, and relaxed it. r²SCAN at 500 eV (PAW, Γ point, dipole correction) then relaxed it for up to 12 steps, towards 0.12 eV/Å. Atoms tagged 0 stayed where the potentials put them, and those tagged 2 moved as one body. The undoped stacks' and crystalline oxides' values were calculated beforehand in the DFT code, with the same PAW files. A threshold shift is the vacuum step of a blank, which is the same stack with a layer of HfO₂, less this stack's. The blank's layer has as many cations as this one. What HSE06 adds to the blank is taken from a blank with eight. No cell was tested for whether bonds still join the silica to the hafnia.", "check_against_measurements": "At this dose the method failed its check. With La, Al and Y, mean shifts from the blank were 0.165 V off, where predicting no shift gives 0.166, though the three came out in the measured order. From the stack with no layer, which wasn't the check's zero, they were 0.05 V off. The measured values were interpolated or scaled from other doses, and the other elements and quantities are unchecked at this one. Measured with Al alone, in other stacks: +40 mV for each 10¹⁴/cm² (Suarez-Segovia et al., IEEE Electron Device Letters), and +0.12 V for 0.56 nm of its oxide (Zheng et al., IEEE Transactions on Electron Devices, 2022). No measured shift was compared for Ca.", "limits": "There is no silicon channel, gate metal or fixed charge, and the layer was put at the interface by hand. The potentials have no explicit long-range electrostatics. PET-MAD's energies favour large dipoles more than r²SCAN's do, so it probably exaggerates differences between layers. The slab's free faces can set its gap. The melt's height is fixed by an assumed volume for each oxide, which the added thickness mostly repeats.", "note": "This is one small glass. Its step scatters from glass to glass by 0.6 to 1.2 V, depending on the layer, so only the mean of many is a prediction. A state's shares are as the DFT code divides it among the atoms, and another division would give other shares.", "zero_of_the_shifts": "The blank only adds HfO₂ to HfO₂, which should shift nothing, yet its vacuum step lies 0.21 ± 0.05 V from that of the stack with no layer, for an unknown cause. So the zero of these shifts is unsure by about that much, and those from the blank were mostly more negative than the measured ones.", "threshold_shift_of_all_cells_V": {"mean": -0.305, "standard_error": 0.076, "cells": 128, "mean_from_the_stack_with_no_layer": -0.091}, "r2SCAN": {"vacuum_step_hafnia_less_silica_eV": -0.813, "slab_gap_eV": 4.11, "highest_filled_state_shares": {"O": 0.95, "Si": 0.0, "Hf": 0.04, "Al": 0.0, "Ca": 0.0}, "lowest_empty_state_shares": {"O": 0.38, "Si": 0.0, "Hf": 0.61, "Al": 0.0, "Ca": 0.01}, "threshold_shift_V": -0.578, "largest_force_left_eV_per_angstrom": 0.376, "dopants": {"Al": {"effective_coordination_number": 3.58, "oxygen_bond_angstrom": 1.752, "share_of_its_oxygens_on_Si": 0.71, "share_of_its_oxygens_on_Hf": 0.57}, "Ca": {"effective_coordination_number": 5.6, "oxygen_bond_angstrom": 2.354, "share_of_its_oxygens_on_Si": 0.09, "share_of_its_oxygens_on_Hf": 1.0}}, "Si_O_Si_bridges": 42, "oxygens_on_one_Si": 12, "O_O_bonds": 0}, "structure_from_the_learned_potentials": {"cell_angstrom": [10.5, 10.5, 28.0], "elements": "O O O O O O O O O O Si O O Si O Si O Si Si Si O O Si O Si Si O O O O O O O O O Si Si Si Si O O O O Si Si Si Si O O O O O O Si O Si Si Si O Si Si O O O Si O O O O O O O O O Hf O O Hf O O O O Hf Hf O Hf Hf O O O O O O O Hf Hf Hf O O O Hf O O O O Hf O O O O O Hf Hf O O O O Hf O O O Hf Hf O O Hf Hf O O O Hf O Hf O O Hf Hf O Hf O Hf O O O Al O O Al Ca O O O Ca", "tags": "111111010110011001101100110001111110100000001100101011010100010101000000212212122222111121121111122112211112221212222211212122112222211111212211111111111", "positions_angstrom": [[2.062, 8.214, 17.144], [2.176, 8.548, 14.533], [9.007, 0.739, 13.52], [1.449, 0.379, 9.97], [7.369, 4.588, 13.341], [3.752, 1.693, 14.129], [4.453, 9.65, 7.055], [4.598, 1.862, 17.29], [8.537, 1.467, 6.606], [8.543, 6.368, 11.683], [0.76, 8.805, 13.774], [7.376, 3.233, 5.293], [0.946, 4.693, 7.295], [3.771, 5.495, 12.242], [5.878, 0.063, 10.873], [6.876, 3.673, 9.217], [5.668, 2.308, 6.818], [5.802, 9.324, 11.949], [1.466, 1.915, 10.502], [7.638, 4.477, 6.334], [7.785, 4.503, 10.28], [6.945, 2.124, 9.709], [7.037, 1.801, 6.078], [3.736, 7.984, 9.114], [3.014, 2.598, 12.959], [10.44, 10.276, 9.764], [4.227, 7.091, 6.707], [0.634, 2.072, 6.887], [2.06, 8.692, 7.188], [10.008, 8.795, 14.811], [4.862, 6.073, 13.261], [4.1, 5.882, 10.71], [1.648, 3.022, 13.687], [9.606, 10.146, 11.132], [4.124, 3.859, 12.637], [10.15, 5.696, 7.319], [8.454, 5.779, 13.227], [1.544, 3.213, 7.624], [5.978, 0.838, 9.466], [6.539, 0.26, 5.702], [0.088, 8.867, 9.021], [5.784, 6.479, 8.684], [7.687, 3.846, 7.832], [4.573, 2.698, 7.944], [3.064, 8.619, 15.883], [4.845, 7.094, 9.897], [0.469, 8.68, 7.439], [9.09, 5.178, 6.194], [5.594, 7.996, 11.0], [5.279, 3.87, 8.859], [4.605, 9.666, 12.989], [10.352, 9.984, 6.663], [2.773, 2.09, 11.454], [10.118, 0.601, 12.372], [9.738, 0.863, 8.793], [0.642, 6.013, 12.334], [5.798, 6.813, 7.076], [9.091, 5.502, 10.365], [4.536, 1.378, 8.9], [9.944, 0.983, 7.193], [3.575, 8.362, 7.525], [8.337, 6.802, 14.425], [6.461, 5.6, 6.248], [0.558, 7.596, 12.662], [6.073, 9.755, 6.918], [7.129, 9.12, 12.87], [9.519, 5.755, 8.812], [6.605, 8.215, 6.766], [3.15, 3.108, 7.284], [6.627, 10.364, 8.334], [1.504, 2.949, 9.212], [10.481, 7.232, 6.922], [4.627, 1.513, 20.889], [8.132, 5.805, 17.055], [1.125, 8.234, 22.279], [1.122, 9.488, 20.696], [0.866, 10.247, 13.033], [6.374, 5.649, 21.178], [6.884, 3.109, 17.946], [1.127, 6.762, 20.891], [6.373, 4.275, 22.649], [8.121, 9.49, 20.696], [9.874, 5.651, 21.179], [4.626, 2.982, 22.28], [8.41, 0.533, 16.687], [3.669, 3.11, 15.975], [7.962, 9.778, 14.522], [2.876, 10.371, 19.005], [8.124, 6.765, 20.889], [2.194, 5.631, 12.523], [5.402, 3.609, 15.07], [1.128, 4.237, 20.699], [4.02, 7.295, 16.037], [0.522, 5.895, 16.162], [2.558, 6.081, 16.818], [1.213, 3.927, 18.735], [0.975, 9.52, 18.461], [2.876, 1.835, 22.706], [2.874, 4.276, 22.657], [0.18, 1.945, 11.563], [7.953, 9.667, 18.141], [9.87, 1.836, 22.706], [2.876, 7.086, 22.707], [1.034, 0.248, 16.946], [9.566, 2.932, 15.627], [10.11, 1.571, 17.108], [10.003, 5.38, 19.132], [6.374, 9.526, 22.654], [8.125, 1.518, 20.88], [4.625, 6.765, 20.887], [5.932, 8.853, 17.994], [9.872, 0.4, 21.18], [4.99, 3.577, 18.716], [6.373, 7.084, 22.706], [9.874, 7.086, 22.705], [4.631, 9.489, 20.694], [4.622, 4.237, 20.698], [2.874, 0.4, 21.179], [2.978, 3.078, 19.017], [9.728, 8.378, 17.924], [1.124, 1.513, 20.896], [4.729, 10.431, 18.218], [4.626, 8.234, 22.278], [2.296, 5.672, 18.713], [2.875, 9.527, 22.648], [8.124, 2.984, 22.275], [9.313, 7.206, 16.259], [6.465, 0.504, 19.048], [8.125, 4.242, 20.693], [6.379, 1.833, 22.703], [8.124, 8.234, 22.28], [9.873, 4.278, 22.65], [6.377, 0.397, 21.178], [6.312, 5.332, 19.081], [1.464, 3.067, 16.729], [0.621, 4.061, 15.078], [8.237, 4.478, 18.587], [9.831, 0.237, 18.958], [1.124, 2.986, 22.283], [2.652, 4.769, 15.278], [2.875, 5.648, 21.183], [9.87, 9.527, 22.651], [9.851, 2.968, 18.488], [7.743, 8.577, 16.273], [5.664, 4.574, 13.681], [4.279, 4.693, 17.223], [0.147, 5.354, 10.934], [4.692, 0.157, 14.407], [7.197, 2.394, 15.804], [10.124, 5.213, 13.43], [6.352, 0.454, 14.864], [3.96, 9.971, 15.967], [6.022, 6.774, 17.171]]}, "structure_after_r2SCAN": {"cell_angstrom": [10.5, 10.5, 28.0], "elements": "O O O O O O O O O O Si O O Si O Si O Si Si Si O O Si O Si Si O O O O O O O O O Si Si Si Si O O O O Si Si Si Si O O O O O O Si O Si Si Si O Si Si O O O Si O O O O O O O O O Hf O O Hf O O O O Hf Hf O Hf Hf O O O O O O O Hf Hf Hf O O O Hf O O O O Hf O O O O O Hf Hf O O O O Hf O O O Hf Hf O O Hf Hf O O O Hf O Hf O O Hf Hf O Hf O Hf O O O Al O O Al Ca O O O Ca", "tags": "111111010110011001101100110001111110100000001100101011010100010101000000212212122222111121121111122112211112221212222211212122112222211111212211111111111", "positions_angstrom": [[2.451, 8.375, 16.812], [2.545, 8.62, 14.21], [9.227, 0.736, 13.511], [1.498, 0.377, 9.899], [7.502, 4.908, 13.44], [3.9, 1.68, 13.937], [4.453, 9.65, 7.055], [5.16, 2.043, 17.056], [8.537, 1.467, 6.606], [8.581, 6.514, 11.568], [1.118, 8.889, 13.506], [7.376, 3.233, 5.293], [0.946, 4.693, 7.295], [3.813, 5.511, 12.223], [5.838, 0.081, 10.847], [6.876, 3.673, 9.217], [5.668, 2.308, 6.818], [5.919, 9.31, 11.864], [1.559, 1.902, 10.458], [7.638, 4.477, 6.334], [7.788, 4.514, 10.286], [6.95, 2.125, 9.702], [7.037, 1.801, 6.078], [3.736, 7.984, 9.114], [3.182, 2.616, 12.813], [10.481, 10.286, 9.743], [4.227, 7.091, 6.707], [0.634, 2.072, 6.887], [2.06, 8.692, 7.188], [10.448, 8.723, 14.614], [4.906, 6.113, 13.222], [4.07, 5.929, 10.691], [1.815, 3.102, 13.483], [9.709, 10.177, 11.142], [4.227, 3.898, 12.477], [10.15, 5.696, 7.319], [8.5, 6.15, 13.178], [1.544, 3.213, 7.624], [5.978, 0.838, 9.466], [6.539, 0.26, 5.702], [0.088, 8.867, 9.021], [5.784, 6.479, 8.684], [7.687, 3.846, 7.832], [4.573, 2.698, 7.944], [3.414, 8.828, 15.559], [4.852, 7.104, 9.882], [0.469, 8.68, 7.439], [9.09, 5.178, 6.194], [5.669, 7.984, 10.939], [5.279, 3.87, 8.859], [4.79, 9.603, 12.975], [10.352, 9.984, 6.663], [2.915, 2.051, 11.33], [10.284, 0.658, 12.324], [9.738, 0.863, 8.793], [0.731, 6.165, 12.228], [5.798, 6.813, 7.076], [9.096, 5.519, 10.357], [4.536, 1.378, 8.9], [9.944, 0.983, 7.193], [3.575, 8.362, 7.525], [8.312, 7.358, 14.185], [6.461, 5.6, 6.248], [0.835, 7.774, 12.314], [6.073, 9.755, 6.918], [7.346, 9.213, 12.584], [9.519, 5.755, 8.812], [6.605, 8.215, 6.766], [3.15, 3.108, 7.284], [6.627, 10.364, 8.334], [1.504, 2.949, 9.212], [10.481, 7.232, 6.922], [5.078, 1.928, 20.39], [8.655, 5.988, 16.539], [1.576, 8.65, 21.78], [1.573, 9.904, 20.197], [1.117, 10.374, 12.882], [6.824, 6.065, 20.68], [7.348, 3.403, 17.509], [1.578, 7.178, 20.392], [6.824, 4.69, 22.15], [8.572, 9.906, 20.197], [10.325, 6.067, 20.68], [5.077, 3.398, 21.782], [8.77, 0.715, 16.401], [3.793, 3.059, 15.929], [8.222, 9.628, 14.303], [3.266, 10.801, 18.549], [8.575, 7.181, 20.39], [2.227, 5.652, 12.561], [5.558, 3.461, 14.835], [1.578, 4.652, 20.2], [4.505, 7.627, 15.657], [1.058, 5.834, 16.275], [3.288, 6.26, 16.525], [1.451, 4.518, 18.146], [1.459, 9.817, 18.038], [3.327, 2.25, 22.207], [3.325, 4.691, 22.158], [0.283, 1.999, 11.507], [8.37, 9.924, 17.905], [10.32, 2.252, 22.207], [3.327, 7.502, 22.208], [1.324, 0.402, 16.434], [9.788, 3.182, 15.326], [10.456, 1.794, 16.767], [10.424, 5.836, 18.62], [6.825, 9.942, 22.155], [8.576, 1.933, 20.381], [5.075, 7.18, 20.388], [6.372, 9.076, 17.689], [10.323, 0.816, 20.681], [5.538, 4.018, 18.186], [6.824, 7.499, 22.207], [10.325, 7.501, 22.206], [5.081, 9.905, 20.195], [5.072, 4.653, 20.199], [3.325, 0.816, 20.68], [3.426, 3.64, 17.917], [10.254, 8.594, 17.793], [1.574, 1.928, 20.397], [5.181, 10.642, 17.899], [5.077, 8.65, 21.78], [2.946, 6.072, 18.465], [3.326, 9.943, 22.149], [8.575, 3.4, 21.776], [9.956, 7.434, 16.211], [6.947, 0.803, 18.618], [8.575, 4.658, 20.194], [6.83, 2.249, 22.204], [8.574, 8.65, 21.781], [10.324, 4.693, 22.151], [6.828, 0.813, 20.679], [6.845, 5.698, 18.603], [1.638, 3.082, 16.348], [0.891, 4.231, 14.837], [8.675, 4.748, 18.11], [10.318, 0.595, 18.547], [1.575, 3.401, 21.784], [3.042, 4.793, 15.151], [3.326, 6.063, 20.684], [10.32, 9.943, 22.152], [10.266, 3.338, 18.126], [8.303, 8.69, 16.212], [5.787, 4.672, 13.67], [5.042, 5.218, 16.719], [0.146, 5.336, 10.96], [4.973, 0.273, 14.227], [7.485, 2.405, 15.435], [10.2, 5.66, 13.479], [6.641, 0.35, 14.7], [4.204, 10.22, 15.785], [6.593, 7.092, 16.623]]}, "run_times": ["melt and quench of 2 cells with the learned potential PET-MAD, 64 runs (153 atoms): 3,004 to 7,152 s each on 4 vCPUs (AMD EPYC).", "r²SCAN relaxation, 128 runs (153 atoms): 80 to 699 s each on 16 vCPUs (AMD EPYC, Intel Xeon).", "HSE06 single point, 4 runs (153 atoms): 375 to 753 s each on 16 vCPUs (AMD EPYC, Intel Xeon)."]}